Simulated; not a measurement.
{"formula": "MgGeP2", "space_group": "I-42d", "property": "electronic permittivity and Born charges", "method": {"name": "HSE06 perturbation theory, with the ions held, on the structure from r²SCAN", "program": "dft", "known_error": "In our tests of HSE06 on 19 crystals without moments, the electronic permittivity was typically 2% from the measured one, and at worst 35% too low."}, "notes": ["The indices and the reflectance, at normal incidence, hold well below the gap and above the vibrations, and the polarisability is by Clausius and Mossotti's relation. A single permittivity is a mean over directions, and the single index and the reflectance follow from the mean electronic permittivity. The principal indices are listed lowest first, and the birefringence is their spread.", "Tensors have x along a and y in the plane of a and b, and a Born tensor is that of the atom at its site's listed position, with a row for each direction of the field.", "The structure's stability wasn't tested in HSE06.", "The remaining notes are on the crystal's structure and ground state.", "The gap in r²SCAN is typically 20 to 30% too narrow, by our tests."], "values": {"electronic_permittivity": 7.97, "refractive_index": 2.82, "principal_refractive_indices": [2.794, 2.794, 2.88], "birefringence": 0.086, "reflectance_below_the_gap": 0.227, "electronic_polarisability_Å3_per_formula_unit": 14.7, "electronic_permittivity_tensor": [[7.81, 0, 0], [0, 7.81, 0], [0, 0, 8.3]], "born_charges_e": [{"site": "Mg", "mean": 1.91, "tensor": [[2.06, 0.24, 0], [-0.24, 2.06, 0], [0, 0, 1.61]]}, {"site": "Ge", "mean": 2.28, "tensor": [[2.2, -0.52, 0], [0.52, 2.2, 0], [0, 0, 2.43]]}, {"site": "P", "mean": -2.1, "tensor": [[-2.04, 0, 0], [0, -2.23, 0.04], [0, -0.06, -2.02]]}]}, "structure": {"cell": {"a": 5.766, "c": 10.611}, "sites": [["Mg", "4a", 0, 0, 0], ["Ge", "4b", 0, 0, 0.5], ["P", "8d", 0.2805, 0.25, 0.125]], "relaxed_in": "r²SCAN", "starting_structure": "a calculated one from the Materials Project"}, "ground_state": {"method": "r²SCAN", "program": "dft", "energy_above_hull_meV_per_atom": 4, "magnetic_order": "none"}, "run_times": {"this_property": ["HSE06 single point (8 atoms, 3×3×3 k-mesh): 13 s on 16 vCPUs (Intel Xeon).", "HSE06 DFPT permittivity and Born charges with their ground state (8 atoms, 3×3×3 k-mesh, 4×4×4 k-mesh for the field's response in a reduced basis, 2×2×2 k-mesh for the exact exchange in that response): 10 min on 16 vCPUs (Intel Xeon).", "Together these used 2.8 vCPU-hours."]}}